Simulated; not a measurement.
{"formula": "BaSrCa2Cu", "space_group": "P4/mmm", "property": "relaxed structure and formation energy", "method": {"name": "r²SCAN", "program": "dft", "known_error": "On alloys and other crystals with few anions or none in our tests, it missed measured formation enthalpies by 0.05 eV per atom and volumes by 1.5% on average. Its competing phases and elements may have used any of our builds. Put on one zero, their energies agreed within 0.13 meV per atom in nine of ten, but about one magnetic run in fifty ended in another state."}, "notes": ["A learned potential took the relaxation's first steps, and DFT finished it. No distortion of lower symmetry was looked for, except any that an order of spins or orbitals brings, so the crystal may be unstable against one.", "The hull is built from a list of measured and predicted phases of these elements, in the same method. Most of those were relaxed by a learned potential and then loosely by DFT, which in a few left the potential's cell as it was.", "In our tests the cohesive energies of 22 transition metals missed by 0.4 eV per atom on average, and a compound carries its elements' errors in proportion.", "The states at the Fermi level are averaged over about 0.1 eV.", "The formation energy is relative to bcc Ba, fcc Sr (ferromagnetic in r²SCAN, unlike the real metal; the moments lower that metal by about 8 meV per Sr atom), fcc Ca and fcc Cu.", "Our list of phases has no other structure of this formula, so none was compared.", "r²SCAN can give a metal moments that are too large, or that the real one lacks, and can choose the wrong order."], "values": {"formation_energy_eV_per_atom": 0.007, "energy_above_hull_meV_per_atom": 64, "cohesive_energy_eV_per_atom": 2.37, "band_gap_eV": 0.0, "states_at_fermi_level_per_eV_per_atom": 0.72, "unenhanced_sommerfeld_coefficient_mJ_per_K2_per_mol_of_atoms": 1.69, "density_g_per_cm3": 2.87, "volume_Å3_per_atom": 42.63, "magnetic_order": "ferromagnetic", "kind_of_order_is_decided_in_this_method": true, "net_moment_μB_per_formula_unit": 0.16, "dimensions_of_bonding": 3, "is_polar": false, "nearest_neighbours_Å": {"Ca–Cu": 2.95, "Sr–Cu": 3.06, "Ba–Sr": 4.18}, "neighbours": {"Ba": "4 Sr at 4.18 Å and 8 Ca at 4.25 Å [cuboctahedron]", "Sr": "2 Cu at 3.06 Å (180° apart) and 4 Ba at 4.18 Å", "Ca": "2 Cu at 2.95 Å (180° apart), 4 Ca at 4.18 Å, 4 Ba at 4.25 Å and 4 Sr at 4.25 Å", "Cu": "4 Ca at 2.95 Å and 2 Sr at 3.06 Å"}, "lowest_mixture_of_other_formulas": [{"formula": "Ca2Cu", "space_group": "Pnma", "share_of_atoms": 0.6, "formation_energy_eV_per_atom": -0.084, "structure_is_from": "the Materials Project"}, {"formula": "Ba13Sr2", "space_group": "P-1", "share_of_atoms": 0.219, "formation_energy_eV_per_atom": -0.022, "structure_is_from": "Alexandria"}, {"formula": "BaSr17", "space_group": "C2/m", "share_of_atoms": 0.181, "formation_energy_eV_per_atom": -0.006, "structure_is_by_analogy": true}], "energy_above_that_mixture_meV_per_atom": 64}, "structure": {"cell": {"a": 5.906, "c": 6.111}, "sites": [["Ba", "1a", 0, 0, 0], ["Sr", "1c", 0.5, 0.5, 0], ["Ca", "2e", 0, 0.5, 0.5], ["Cu", "1d", 0.5, 0.5, 0.5]], "relaxed_in": "r²SCAN", "before_relaxation": {"source": "a calculated one from the Alexandria database", "space_group": "P4/mmm", "cell": {"a": 5.895, "c": 6.077}, "sites": [["Ba", "1a", 0, 0, 0], ["Sr", "1c", 0.5, 0.5, 0], ["Ca", "2e", 0, 0.5, 0.5], ["Cu", "1d", 0.5, 0.5, 0.5]]}}, "run_times": {"relaxation_and_ground_state": ["The learned potential PET-MAD, first guess at the structure, which DFT may not use (5 atoms): 14 s on 4 vCPUs (AMD EPYC).", "r²SCAN single point, 10 runs: from 6 s (5 atoms, 150 k-points, light settings) to 47 s (10 atoms, 72 k-points, spin-polarised, light settings) on 4 vCPUs (AMD EPYC), summing to 3.8 min.", "r²SCAN relaxation, 2 runs (5 atoms, spin-polarised, 5 steps): 14 s (192 k-points) and 15 s (392 k-points) on 16 vCPUs (AMD EPYC).", "r²SCAN relaxation, 2 runs (5 atoms): 11 s (192 k-points, 4 steps) and 22 s (400 k-points, 5 steps) on 4 vCPUs (AMD EPYC).", "r²SCAN single point with band energies (5 atoms, 392 k-points, bands at 123 k-points, spin-polarised): 17 s on 16 vCPUs (AMD EPYC).", "Together these used 31 vCPU-minutes."]}}